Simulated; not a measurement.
{"formula": "Rb2PaNp3O12", "space_group": "P-1", "property": "orbital make-up of the electronic states", "method": {"name": "r²SCAN+U (U = 1 eV on Np), with Löwdin's projections of the states", "program": "dft", "known_error": "We haven't tested it with a U on an f shell, and without a U another choice of orbitals often changes a share by 10 to 60% of itself, and typically moves a centre by 0.1 eV, or by 0.3 for an early metal's d and 0.7 for a metal's p."}, "notes": ["The DFT code projects the states on free atoms' orbitals, made orthogonal by Löwdin's method, and our own script averages over energy, so counts and shares are approximate.", "A shell's centre is the mean energy of the middle 80% of its filled states, over all its element's atoms, and its marks are the means around their 10% and 90% points. Its count includes its share of the bonds, so a formally empty shell has one too.", "What a shell has below the lowest energy that is counted, as in the 2s bands of N, O and F, is left out, so its count can be short.", "Energies are from the valence-band top, and states are counted down to −12 eV, or −17 for Rb 4p. A shell may have gaps between its marks, so its centre is a mean and needn't be a level. Weight in a distant band can pull a mark far out, and the centre too.", "The U lowers the filled states of the shell that it acts on and raises the empty ones, so these figures depend on its size.", "In reality the 5f states of Pa and Np are much changed by spin–orbit coupling and by correlation, which are left out, so their figures are only a rough guide.", "The shares of the highest filled and the lowest empty state are means over any states that are degenerate with them. Those within 0.3 eV can differ, since a flatter band nearby can outweigh that state.", "The rest of the states lies in shells that aren't named, such as most elements' outer s, or in no orbital, as between the atoms. Most metals' empty p shells aren't projected on, so their neighbours' counts and shares take in part of that weight.", "The d shells of Pa and Np are wide enough to take in part of the neighbours' states, so their weight in the filled states can be too high.", "These states are calculated without spin–orbit coupling, which would split Rb 4p.", "The remaining notes are on the crystal's structure and ground state.", "The crystal's structure is within 0.1 Å of space group C2/m.", "Few compounds of Pa have been made, so a missing competing phase is likelier than usual.", "The ground state's moments on neptunium are the spins alone, without the orbital moments that spin–orbit coupling brings. The real moments on neptunium, and their order, may be quite different, or they may vanish.", "With spin–orbit coupling a gap in r²SCAN+U is usually too narrow, so it needn't be nearer the real one than the gap without.", "r²SCAN+U can choose the wrong magnetic order, or give one to a crystal that really has none.", "With a U, an order of the f orbitals can distort a crystal far more than it really does."], "caution": "The crystal's structure or ground state is in some doubt; see the notes after the results.", "values": {"filled_shells": {"Rb 4p": {"electrons_per_atom": 6.0, "centre_eV": -10.23, "lower_mark_eV": -10.3, "upper_mark_eV": -10.2}, "Pa 6d": {"electrons_per_atom": 1.5, "centre_eV": -3.59, "lower_mark_eV": -4.5, "upper_mark_eV": -2.1}, "Pa 5f": {"electrons_per_atom": 1.5, "centre_eV": -2.27, "lower_mark_eV": -3.5, "upper_mark_eV": -1.0}, "Np 6d": {"electrons_per_atom": 1.6, "centre_eV": -3.72, "lower_mark_eV": -4.6, "upper_mark_eV": -2.5}, "Np 5f": {"electrons_per_atom": 3.6, "centre_eV": -1.8, "lower_mark_eV": -3.4, "upper_mark_eV": -0.3}, "O 2p": {"electrons_per_atom": 4.5, "centre_eV": -2.68, "lower_mark_eV": -4.2, "upper_mark_eV": -1.1}}, "shares_within_0.3_eV_of_the_valence_band_top_percent": {"Np 5f": 80, "O 2p": 17, "Np 6d": 1, "the rest": 2}, "shares_within_0.3_eV_of_the_conduction_band_bottom_percent": {"Np 5f": 86, "O 2p": 7, "Pa 5f": 3, "Pa 6d": 1, "Np 6d": 1, "the rest": 2}, "shares_of_the_highest_filled_state_percent": {"Np 5f": 78, "O 2p": 18, "Np 6d": 1, "Pa 5f": 1, "the rest": 2}, "shares_of_the_lowest_empty_state_percent": {"Np 5f": 89, "O 2p": 6, "Pa 6d": 2, "the rest": 3}, "other_spins_edge_below_the_valence_band_top_eV": 0.69, "other_spins_edge_above_the_conduction_band_bottom_eV": 0.02, "top_and_bottom_have_opposite_spins": false}, "structure": {"cell": {"a": 7.905, "b": 7.934, "c": 7.937, "alpha": 119.85, "beta": 119.65, "gamma": 90.18}, "sites": [["Rb", "2i", 0.3209, 0.6524, 0.3055], ["Pa", "1a", 0, 0, 0], ["Np", "1b", 0, 0, 0.5], ["Np", "1d", 0.5, 0, 0], ["Np", "1g", 0, 0.5, 0.5], ["O", "2i", 0.0486, 0.3105, 0.6215], ["O", "2i", 0.063, 0.3141, 0.2447], ["O", "2i", 0.0674, 0.9333, 0.2488], ["O", "2i", 0.2935, 0.0624, 0.7311], ["O", "2i", 0.2929, 0.6669, 0.7267], ["O", "2i", 0.3445, 0.0727, 0.1404]], "relaxed_in": "r²SCAN+U (U = 1 eV on Np)", "starting_structure": "a calculated one from the Alexandria database"}, "ground_state": {"method": "r²SCAN+U", "program": "dft", "energy_above_hull_meV_per_atom": 62, "magnetic_order": "ferrimagnetic", "kind_of_order_is_decided_in_this_method": false}, "notes_on_the_results": {"notes": ["The highest energy at which Rb 4p holds most of the states is −10.17 eV, and the next band begins 5.10 eV above that.", "The remaining notes are on the crystal's structure and ground state.", "The crystal's relaxation moved far from the starting structure.", "The crystal's relaxation began in space group R-3m with 18 atoms in the primitive cell, and didn't keep that symmetry.", "The magnetic order is undecided, since the lowest states are too close to rank with confidence.", "The electrons with a U may settle in several states, and this is the lowest that a search found in this cell."]}, "run_times": {"this_property": ["r²SCAN+U single point with density of states (18 atoms, 80 k-points, 810-point k-mesh for the density of states, spin-polarised): 4.7 min on 16 vCPUs (Intel Xeon)."]}}